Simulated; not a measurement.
{"formula": "Ge3Se2S", "space_group": "C2/m", "property": "Seebeck coefficient against doping and temperature", "of": {"carriers": "electrons"}, "method": {"name": "Boltzmann equation at a constant relaxation time, on HSE06's bands with spin–orbit coupling, as our own script fitted them to its levels and r²SCAN's", "program": "The DFT code and BoltzTraP2 26.3.1", "known_error": "In our tests on five undoped semimetals at 300 K, it had the wrong sign in two, and missed the measured coefficients by 8 to 79 μV/K, while it gave another, Fe₂VAl, a false gap of about 1 eV. In later tests with the DFT code on ScAs and WSi₂, whose bands overlap by over 1 eV, it had the right signs, and missed their small coefficients by up to 7 μV/K. In our tests on 16 doped crystals with gaps under 1 eV in r²SCAN, it missed 66 measured coefficients by 20 μV/K in the median, and nine in ten by under 70."}, "notes": ["BoltzTraP2 interpolated the bands from 587 k-points that symmetry leaves distinct, and misses further points near the edges by about 2 meV.", "The undoped values hang on the gap, and the coefficient above all on the assumption that electrons and holes have the same relaxation time. At 300 K they hold only for a perfect crystal, since a real one's defects can outnumber so few carriers.", "Each mass is that of one parabolic band with as many electrons and the same conductivity or Seebeck coefficient. Those are of the electrons alone, and count the undoped crystal's own among them.", "The values without an axis are for grains of all orientations side by side. In so low a symmetry the axes are the conductivity's principal ones, which are found anew at each doping and temperature.", "While one sign of carrier conducts, the coefficient depends on how the relaxation time changes with energy, and not on its length. The second set of values has scattering in proportion to the density of states, which in doped crystals missed measurements by more, nearly always falling short, and sometimes had the wrong sign.", "Doping only moves the Fermi level in the static crystal's bands, which is crude at 10²¹ per cm³. Phonon drag and polarons are left out, and whether the crystal can be so doped or so heated isn't calculated."], "caution": "Some of these results are doubtful; see the notes after them.", "values": {"net_doping_per_cm3": [1e+18, 1e+19, 1e+20, 1e+21], "seebeck_coefficient_microvolt_per_K": {"300 K": [-336, -183, -90, -29], "600 K": [4, -276, -163, -61], "900 K": [57, -123, -214, -93]}, "seebeck_coefficient_with_scattering_by_density_of_states_microvolt_per_K": {"300 K": [-176, -76, -28, -1], "600 K": [164, -56, -63, -5], "900 K": [138, 114, -69, -15]}, "seebeck_coefficient_by_axis_microvolt_per_K": {"best conducting": {"300 K": [-320, -183, -87, -33], "600 K": [7, -278, -160, -66], "900 K": [63, -120, -214, -98]}, "second": {"300 K": [-339, -183, -92, -28], "600 K": [11, -277, -165, -58], "900 K": [57, -122, -216, -90]}, "third": {"300 K": [-350, -183, -90, -28], "600 K": [-5, -274, -163, -59], "900 K": [52, -127, -214, -92]}}, "conductivity_over_relaxation_time_1e18_per_ohm_m_s": {"300 K": [0.19, 1.7, 14, 100], "600 K": [0.65, 1.6, 13, 97], "900 K": [2.5, 2.5, 12, 91]}, "conductivity_over_relaxation_time_by_axis_1e18_per_ohm_m_s": {"best conducting": {"300 K": [0.21, 1.7, 14, 100], "600 K": [0.66, 1.6, 13, 100], "900 K": [2.6, 2.6, 12, 96]}, "second": {"300 K": [0.19, 1.7, 13, 100], "600 K": [0.66, 1.5, 13, 99], "900 K": [2.5, 2.5, 12, 92]}, "third": {"300 K": [0.18, 1.7, 13, 95], "600 K": [0.63, 1.5, 13, 91], "900 K": [2.4, 2.4, 12, 86]}}, "undoped_seebeck_coefficient_microvolt_per_K": {"300 K": 178, "600 K": 108, "900 K": 77}, "undoped_seebeck_coefficient_with_scattering_by_density_of_states_microvolt_per_K": {"300 K": 260, "600 K": 174, "900 K": 137}, "undoped_seebeck_coefficient_by_axis_microvolt_per_K": {"best conducting": {"300 K": 196, "600 K": 112, "900 K": 82}, "second": {"300 K": 193, "600 K": 111, "900 K": 76}, "third": {"300 K": 141, "600 K": 100, "900 K": 72}}, "undoped_conductivity_over_relaxation_time_1e18_per_ohm_m_s": {"300 K": 0.04, "600 K": 0.72, "900 K": 2.6}, "undoped_conductivity_over_relaxation_time_by_axis_1e18_per_ohm_m_s": {"best conducting": {"300 K": 0.042, "600 K": 0.74, "900 K": 2.6}, "second": {"300 K": 0.04, "600 K": 0.74, "900 K": 2.6}, "third": {"300 K": 0.038, "600 K": 0.68, "900 K": 2.5}}, "undoped_carriers_of_each_sign_per_cm3": {"300 K": 5.4e+16, "600 K": 1.3e+18, "900 K": 5.7e+18}, "fermi_level_above_the_conduction_band_bottom_eV": {"300 K": [-0.02, 0.06, 0.18, 0.46], "600 K": [-0.1, -0.01, 0.15, 0.44], "900 K": [-0.14, -0.08, 0.11, 0.42]}, "conductivity_mass_in_electron_masses": {"300 K": [0.15, 0.16, 0.21, 0.28], "600 K": [0.19, 0.19, 0.22, 0.29], "900 K": [0.22, 0.22, 0.23, 0.31]}, "seebeck_mass_in_electron_masses": {"300 K": [0.31, 0.38, 0.68, 0.98], "600 K": [0.53, 0.56, 0.74, 1.0], "900 K": [0.71, 0.72, 0.82, 1.1]}, "highest_power_factor_over_relaxation_time_1e10_W_per_m_K2_s": {"300 K": 13, "600 K": 42, "900 K": 81}, "doping_at_that_power_factor_per_cm3": {"300 K": 3e+20, "600 K": 3e+20, "900 K": 6e+20}, "seebeck_coefficient_at_that_power_factor_microvolt_per_K": {"300 K": -63, "600 K": -102, "900 K": -115}, "with_a_coefficient_of_at_least_100_microvolt_per_K": {"highest_power_factor_over_relaxation_time_1e10_W_per_m_K2_s": {"300 K": 9.7}, "doping_at_that_power_factor_per_cm3": {"300 K": 7e+19}, "seebeck_coefficient_at_that_power_factor_microvolt_per_K": {"300 K": -100}}, "gap_of_these_bands_eV": 0.15}, "structure": {"cell": {"a": 6.788, "b": 11.805, "c": 6.798, "beta": 109.53}, "sites": [["Ge", "4i", 0.2469, 0, 0.7544], ["Ge", "8j", 0.2504, 0.1699, 0.2622], ["Se", "2a", 0, 0, 0], ["Se", "2d", 0, 0.5, 0.5], ["Se", "4g", 0, 0.3372, 0], ["S", "4h", 0, 0.172, 0.5]], "relaxed_in": "r²SCAN", "starting_structure": "a calculated one from the Alexandria database"}, "ground_state": {"method": "r²SCAN", "program": "dft", "energy_above_hull_meV_per_atom": 128, "magnetic_order": "none"}, "notes_on_the_results": {"notes": ["The bands are r²SCAN's, corrected by a fit to HSE06's own levels at 51 k-points. Near the edges the fit misses a point that is left out of it by about 12 meV, on average.", "The bands have a gap of 0.15 eV, against next to no gap or overlap in r²SCAN with spin–orbit coupling. HSE06 was made self-consistent on a thin k-mesh, which can widen a narrow gap by about 0.05 eV.", "Within 0.3 eV of their bottom, the conduction bands have minima at Γ (one valley), at the zone-boundary point k = (0.5, 0.5, −0.5) (2 valleys, 0.02 eV higher) and at the zone-boundary point k = (0, 1, 0) (one valley, 0.07 eV higher). Here k is in the reciprocal axes of the conventional cell. Valleys with a barrier of under 15 meV between them count as one.", "If the real crystal has a gap, even HSE06 may leave it too narrow or closed, since the structure was relaxed without one, which can move the bonds that set it.", "The undoped crystal's own electrons and holes change the coefficient by 10 μV/K or more up to 10¹⁹ per cm³ at 600 K and up to 10¹⁹ at 900 K, and the second set's often at heavier doping and lower temperature too. Those values, of which some even have their sign reversed, hang on the gap, and on giving electrons and holes the same relaxation time.", "The highest power factor is sought among the dopings of 10¹⁷ to 10²¹ per cm³ that give the coefficient the carriers' own sign, and leave the Fermi level within 0.5 eV of the gap. At 300 K its coefficient is under 100 μV/K in size, so the carriers' own conduction of heat would leave a poor thermoelectric.", "The remaining notes are on the crystal's structure and ground state.", "The ground state's bands, in r²SCAN, touch or overlap only slightly, and that functional can close a real gap."]}, "run_times": {"this_property": ["r²SCAN+SOC single point with band energies, 12 runs (12 atoms, 6×6×6 k-mesh): from 34 s (bands at 9 k-points) to 63 s (bands at 86 k-points) on 16 vCPUs (AMD EPYC), summing to 9.7 min.", "Gaussian-process model of a hybrid's correction to the bands, 4 runs: 2 s each on 4 vCPUs (AMD EPYC), summing to 8 s.", "HSE06+SOC single point with band energies, 4 runs (12 atoms, 20 k-points, light settings): from 62 s to 4.1 min (both of those: bands at 9 k-points) on 32 vCPUs, summing to 7.8 min.", "BoltzTraP2, band interpolation and Boltzmann transport (12 atoms, 10 bands, 587 irreducible k-points): 31 s on 4 vCPUs (AMD EPYC).", "BoltzTraP2, band interpolation and search for valleys (12 atoms, 10 bands, 587 irreducible k-points): 20 s on 4 vCPUs (AMD EPYC).", "Together these used 6.8 vCPU-hours."]}}